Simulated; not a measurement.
{"subject": "A step of wet etching: the Si–H bond of Si–H at a corner of a ten-atom cage cut from silicon and capped with H, as on a (111) face, attacked in water by ClO⁻, as an oxidant, with 3 further water molecules", "context": "The cluster is a free molecule that stands for one site of silicon, with no lattice to hold it. The etchant is met in alkaline hypochlorite. Clusters and etchants are crossed systematically, so this needn't be a workable etch, and one step's rate isn't a film's etch rate.", "cluster_smiles": "[SiH2]1[SiH]2[SiH2][SiH]3[SiH2][SiH]1[SiH2][Si:1]([H:2])([SiH2]2)[SiH2]3", "etchant_smiles": "[O-:3][Cl:4]", "numbered_atoms": "1 is the centre, 2 leaves it, and 3 or an atom like it attacks, and parts from 4. Protons on N, O, S and halogens are free to move, so the names are of the starting forms.", "total_charge": -1, "method": {"search": "A learned potential (OrbMol-v2), with a correction for the solvent that we fitted to DFT, searched at random for the complexes, intermediates and saddles, with protons passing directly or by way of the other molecules. It kept only paths on which the named etchant breaks the named bond, though a water may bind the centre too, and which leave the cluster's other bonds whole. So an attack by another of the molecules, on another bond or on a capping group may be faster. Most of that search ran on a quicker network that we taught to copy the potential, which then refined the lowest. All structures are closed shells, so no path by way of radicals, or of the solid's own electrons and holes, was searched.", "structures_and_vibrations": "B3LYP-D4 in PySCF, in a C-PCM continuum of water with SMD's radii (but at least 2 Å for metals), then converged the lowest candidates, followed each saddle downhill to both its ends by relaxations in short steps, and gave the vibrations, by differences of its forces. Its basis is def2-SVP on H to F, and def2-TZVP on heavier atoms without the main groups' f functions, with diffuse functions on N, chalcogens and halogens. Every structure, vibration and energy here is from DFT or beyond. ", "energies": "Final energies are single points by PySCF, in the def2-TZVPD basis with density fitting, in SMD's continuum of water at 25 °C, with SMD18's radii for Br and I and at least 2 Å for each metal. Elements past Kr have def2's scalar-relativistic core potentials, and there is no other relativity, no spin–orbit coupling and no counterpoise correction. The second continuum is C-PCM, with 1.2 times the van der Waals radii (1.32 Å for H, and at least 2.4 Å for metals) and no surface tensions. The values in a vacuum are on the same structures. There most ions with two or more negative charges don't bind their last electrons, which only the basis holds in. CCSD(T) is a composite estimate of its basis limit in a vacuum, with ωB97M-V's solvation energy added: Hartree–Fock in quadruple zeta, MP2's correlation extrapolated from triple and quadruple zeta (both by PySCF), and Psi4's DLPNO-CCSD(T) less its local MP2 in triple zeta, with its normal cut-offs, but for a tight one on pairs and looser ones on triples. The bases are jun-cc-pV(n+d)Z for H, B to F and Al to Cl, cc-pwCVnZ for the d block, and aug-cc-pwCVnZ less its highest diffuse shell for the heavier p block, with core potentials from Cu on. The d block's outer cores and the heavier p block's d shells are correlated, and other cores are frozen. On 14 small reactions of ours, the local approximation was 0.014 eV (0.6% of their mean size) from canonical CCSD(T) on average, and at most 0.04 eV (3%), and bound every complex a little too weakly.", "charges_and_bond_orders": "Charges, Wiberg's bond orders (both in intrinsic atomic orbitals) and frontier levels are ωB97M-V's in SMD. Atoms are numbered by their lines in that point's own structure, and angles are in degrees.", "free_energies": "A free energy adds to each method's energy the zero-point and thermal terms of a rigid rotor and harmonic oscillator, with Grimme's free-rotor entropy for soft modes, at 1 mol/L. Each state is the lowest arrangement that was found for it, with no symmetry number or entropy of conformers, so values are for one bond. Changes of conformer and of hydrogen bonds, the moves of protons away from an intermediate's centre or within the reactants' and products' complexes, and a metal's uptake of water are all taken to be fast.", "barriers_and_rates": "The barrier is the largest rise in free energy along the path, from the separate reactants, their complex, or any intermediate that is reached before that rise's top. B3LYP-D4, with estimated thermal terms, judges which minima off the path are so reached. But where such a minimum seemed deep enough to raise the barrier, and its way in lay within about 30 kJ/mol of that top, ωB97M-V at 25 °C settles it for all methods. Every method's barrier is along the path that is lowest by ωB97M-V, which needn't be its own lowest. Rates are Eyring's, with no tunnelling or recrossing. The continuum is that of pure water at 25 °C at every temperature, which is a rough stand-in for a hot or concentrated bath, and its own entropy is counted in the energy. Bringing molecules together costs a gas's entropy here, so a barrier from the separate reactants probably grows too fast with temperature, by roughly 15 kJ/mol in 100 K, and these rates give no reliable activation energy."}, "known_errors": "These calculations missed their check against measurements, in every method. On 31 measured rates of molecules in water, ωB97M-V's barriers are 13 kJ/mol (17%) off on average, which is over a hundredfold in rate. It orders 49 of 53 clearly different pairs of molecules' rates rightly, but its differences are about as far off as the measured ones are large. Against 19 etch rates of Si, Ge and their compounds, each taken as one site's barrier, it's 27 kJ/mol (30%) off, and orders only 16 of 21 clear pairs rightly, so it doesn't predict selectivities. Its 22 activation energies are 30 kJ/mol (51%) too low on average. No molecule tested an oxidation, fluoride's attack on Si, or any bond of Si or Ge but Si–O, and nothing tested HfO₂, ZrO₂, a low-k film or any III–V compound but AlN. For Si–Si and Si–H bonds, ωB97M-V's barriers are 4 kJ/mol (5%) off on average against five etch rates of silicon, in baths with no oxidant. The products' complex is the lowest oxidised form that was found, which may lie further steps beyond the last saddle. The search sought only the transfer of the oxidant's O, and not of its Cl, which may be much faster. In our own tests, three new searches in place of the one, with an earlier and less thorough way of following them up, moved 102 barriers by 4 kJ/mol (6%) on average, 13 of them by over 10, and by at most 26. Converging and vibrating the structures again in a triple-zeta basis on every atom moved 21 smaller cases' barriers by 1.2 kJ/mol (1.4%) on average, and by at most 4. The forces leave out the grid's response. Adding it, on a finer grid, moved 34 structures' free energies by 0.3 kJ/mol on average (0.4% of a typical barrier), and by at most 3.", "separate_reactants": {"about": "The zero of every level is the cluster alone at 1 mol/L, and the etchant together with its waters at 1 mol/L, each in the continuum.", "cluster": {"centre": "Si8", "centre's_charge": 0.03, "centre's_neighbours": [{"atoms": "Si8–H22", "group": "H, which leaves", "length_ang": 1.492, "bond_order": 0.96, "charge": -0.08}, {"atoms": "Si8–Si7", "group": "SiH₂(Si)", "length_ang": 2.347, "bond_order": 0.99, "charge": 0.24, "angle_from_the_leaving_atom": 110}, {"atoms": "Si8–Si9", "group": "SiH₂(Si)", "length_ang": 2.347, "bond_order": 0.99, "charge": 0.24, "angle_from_the_leaving_atom": 110}, {"atoms": "Si8–Si10", "group": "SiH₂(Si)", "length_ang": 2.347, "bond_order": 0.99, "charge": 0.24, "angle_from_the_leaving_atom": 110}], "highest_filled_eV": -9.508, "lowest_empty_eV": 0.382}, "etchant_with_its_waters": {"molecules": "OCl⁻ + 3 H₂O", "highest_filled_eV": -9.177, "imaginary_modes_counted_as_real_per_cm": ["35i"]}}, "mechanism": "oxidation in several steps", "lowest_path_found": [{"point": "the reactants' complex", "molecules": "Si₁₀H₁₆ + OCl⁻ + 3 H₂O", "free_energy_at_25_C_kJ_per_mol": {"ωB97M-V": 34.8, "r²SCAN-D4": 37.8, "ωB97M-V in C-PCM": 34.0}, "energy_without_thermal_terms_by_ωB97M-V_kJ_per_mol": -37.6, "centre": "Si8", "centre's_charge": 0.03, "centre's_neighbours": [{"atoms": "Si8–H9", "group": "H, which leaves", "length_ang": 1.493, "bond_order": 0.96, "charge": -0.09}, {"atoms": "Si8–Si7", "group": "SiH₂(Si)", "length_ang": 2.35, "bond_order": 0.99, "charge": 0.23, "angle_from_the_leaving_atom": 110}, {"atoms": "Si8–Si10", "group": "SiH₂(Si)", "length_ang": 2.348, "bond_order": 0.99, "charge": 0.24, "angle_from_the_leaving_atom": 110}, {"atoms": "Si8–Si11", "group": "SiH₂(Si)", "length_ang": 2.349, "bond_order": 0.99, "charge": 0.23, "angle_from_the_leaving_atom": 110}]}, {"point": "saddle 1", "what": "Between the two ends of its descents, Si8–O12 forms.", "unstable_mode_per_cm": "74i", "that_mode_mostly_changes": ["Si8–O12"], "free_energy_at_25_C_kJ_per_mol": {"ωB97M-V": 53.4, "PBE0-D3(BJ)": 57.6, "r²SCAN-D4": 55.4, "ωB97M-V in C-PCM": 55.6}, "energy_without_thermal_terms_by_ωB97M-V_kJ_per_mol": -11.6, "centre": "Si8", "centre's_charge": 0.16, "centre's_neighbours": [{"atoms": "Si8–H9", "group": "H, which leaves", "length_ang": 1.487, "bond_order": 0.94, "charge": -0.1}, {"atoms": "Si8–Si7", "group": "SiH₂(Si)", "length_ang": 2.345, "bond_order": 0.98, "charge": 0.23, "angle_from_the_leaving_atom": 117}, {"atoms": "Si8–Si10", "group": "SiH₂(Si)", "length_ang": 2.397, "bond_order": 0.91, "charge": 0.15, "angle_from_the_leaving_atom": 99}, {"atoms": "Si8–Si11", "group": "SiH₂(Si)", "length_ang": 2.34, "bond_order": 0.99, "charge": 0.24, "angle_from_the_leaving_atom": 116}, {"atoms": "Si8–O12", "group": "O(Cl)", "length_ang": 2.49, "bond_order": 0.11, "charge": -0.8, "hydrogen_bonds_accepted": 1, "angle_from_the_leaving_atom": 77}]}, {"point": "intermediate 1", "what": "an adduct", "molecules": "Si₁₀H₁₆OCl⁻ + 3 H₂O", "free_energy_at_25_C_kJ_per_mol": {"ωB97M-V": 41.2, "PBE0-D3(BJ)": 43.0, "r²SCAN-D4": 36.6, "ωB97M-V in C-PCM": 41.1}, "energy_without_thermal_terms_by_ωB97M-V_kJ_per_mol": -21.2, "centre": "Si8", "centre's_charge": 0.36, "centre's_neighbours": [{"atoms": "Si8–H9", "group": "H, which leaves", "length_ang": 1.498, "bond_order": 0.89, "charge": -0.14}, {"atoms": "Si8–Si7", "group": "SiH₂(Si)", "length_ang": 2.369, "bond_order": 0.91, "charge": 0.2, "angle_from_the_leaving_atom": 122}, {"atoms": "Si8–Si10", "group": "SiH₂(Si)", "length_ang": 2.493, "bond_order": 0.76, "charge": 0.06, "angle_from_the_leaving_atom": 88}, {"atoms": "Si8–Si11", "group": "SiH₂(Si)", "length_ang": 2.349, "bond_order": 0.95, "charge": 0.19, "angle_from_the_leaving_atom": 116}, {"atoms": "Si8–O12", "group": "O(Cl)", "length_ang": 1.916, "bond_order": 0.35, "charge": -0.73, "hydrogen_bonds_accepted": 1, "angle_from_the_leaving_atom": 90}], "imaginary_modes_counted_as_real_per_cm": ["18i"]}, {"point": "saddle 2", "what": "Between the two ends of its descents, H9–O12 forms, Si8–H9 breaks and O12–Cl13 breaks.", "unstable_mode_per_cm": "409i", "that_mode_mostly_changes": ["H9–O12", "O12–Cl13"], "free_energy_at_25_C_kJ_per_mol": {"ωB97M-V": 94.0, "PBE0-D3(BJ)": 76.4, "r²SCAN-D4": 48.6, "ωB97M-V in C-PCM": 93.2}, "energy_without_thermal_terms_by_ωB97M-V_kJ_per_mol": 33.4, "centre": "Si8", "centre's_charge": 0.4, "centre's_neighbours": [{"atoms": "Si8–H9", "group": "H, which leaves", "length_ang": 1.562, "bond_order": 0.65, "charge": -0.09}, {"atoms": "Si8–Si7", "group": "SiH₂(Si)", "length_ang": 2.352, "bond_order": 0.95, "charge": 0.2, "angle_from_the_leaving_atom": 120}, {"atoms": "Si8–Si10", "group": "SiH₂(Si)", "length_ang": 2.357, "bond_order": 0.94, "charge": 0.18, "angle_from_the_leaving_atom": 123}, {"atoms": "Si8–Si11", "group": "SiH₂(Si)", "length_ang": 2.443, "bond_order": 0.81, "charge": 0.12, "angle_from_the_leaving_atom": 81}, {"atoms": "Si8–O12", "group": "O(Cl)", "length_ang": 1.796, "bond_order": 0.45, "charge": -0.68, "hydrogen_bonds_accepted": 1, "angle_from_the_leaving_atom": 65}], "other_changing_bonds": [{"atoms": "H9–O12", "length_ang": 1.819, "bond_order": 0.16}, {"atoms": "O12–Cl13", "length_ang": 1.948, "bond_order": 0.74}]}, {"point": "the products' complex", "molecules": "Si₁₀H₁₆O + Cl⁻ + 3 H₂O", "free_energy_at_25_C_kJ_per_mol": {"ωB97M-V": -361.4, "PBE0-D3(BJ)": -356.3, "r²SCAN-D4": -359.6, "ωB97M-V in C-PCM": -364.7}, "energy_without_thermal_terms_by_ωB97M-V_kJ_per_mol": -440.8, "centre": "Si8", "centre's_charge": 0.54, "centre's_neighbours": [{"atoms": "Si8–H9", "group": "H(O), which leaves", "length_ang": 2.3, "bond_order": 0, "charge": 0.36}, {"atoms": "Si8–Si7", "group": "SiH₂(Si)", "length_ang": 2.354, "bond_order": 0.95, "charge": 0.19}, {"atoms": "Si8–Si10", "group": "SiH₂(Si)", "length_ang": 2.351, "bond_order": 0.95, "charge": 0.2}, {"atoms": "Si8–Si11", "group": "SiH₂(Si)", "length_ang": 2.353, "bond_order": 0.96, "charge": 0.2}, {"atoms": "Si8–O12", "group": "OH", "length_ang": 1.677, "bond_order": 0.74, "charge": -0.89, "hydrogen_bonds_accepted": 1}]}], "barrier": {"at_25_C_kJ_per_mol": {"ωB97M-V": 94.0, "PBE0-D3(BJ)": 76.4, "r²SCAN-D4": 55.4, "LC-ωPBE-D3(BJ)": 122.9, "ωB97M-V in C-PCM": 93.2}, "range_over_the_methods_kJ_per_mol": 67.5, "that_range_as_percent_of_ωB97M-V's_barrier": 72, "by_ωB97M-V_it_runs": "from the separate reactants to saddle 2", "its_parts_by_ωB97M-V_kJ_per_mol": {"energy_in_a_vacuum": -45.9, "the_continuum": 79.3, "zero_point_energy": 2.9, "thermal_enthalpy": 1.2, "minus_T_times_entropy": 56.5}, "the_same_rise_by_the_structures'_B3LYP-D4_kJ_per_mol": 84.3}, "rates": [{"celsius": 25, "barrier_by_ωB97M-V_kJ_per_mol": 94.0, "log10_of_the_rate_per_second_with_1_mol_per_L_of_etchant": {"ωB97M-V": -3.7, "PBE0-D3(BJ)": -0.6, "r²SCAN-D4": 3.1, "LC-ωPBE-D3(BJ)": -8.7, "ωB97M-V in C-PCM": -3.5}, "log10_of_the_dilute_rate_constant_from_the_separate_reactants_by_ωB97M-V_L_per_mol_s": -3.7}, {"celsius": 80, "barrier_by_ωB97M-V_kJ_per_mol": 104.4, "log10_of_the_rate_per_second_with_1_mol_per_L_of_etchant": {"ωB97M-V": -2.6, "PBE0-D3(BJ)": 0.0, "r²SCAN-D4": 3.1, "LC-ωPBE-D3(BJ)": -6.9, "ωB97M-V in C-PCM": -2.5}}], "another_path": {"mechanism": "oxidation in one step", "points": ["the reactants' complex", {"point": "saddle 3", "what": "Between the two ends of its descents, Si8–O12 forms, H9–O12 forms, Si8–H9 breaks and O12–Cl13 breaks.", "unstable_mode_per_cm": "424i", "that_mode_mostly_changes": ["H9–O12", "O12–Cl13"], "free_energy_at_25_C_kJ_per_mol": {"ωB97M-V": 101.4, "PBE0-D3(BJ)": 81.3, "r²SCAN-D4": 49.4, "ωB97M-V in C-PCM": 95.9}, "energy_without_thermal_terms_by_ωB97M-V_kJ_per_mol": 39.6, "centre": "Si8", "centre's_charge": 0.39, "centre's_neighbours": [{"atoms": "Si8–H9", "group": "H, which leaves", "length_ang": 1.569, "bond_order": 0.63, "charge": -0.08}, {"atoms": "Si8–Si7", "group": "SiH₂(Si)", "length_ang": 2.352, "bond_order": 0.95, "charge": 0.19, "angle_from_the_leaving_atom": 121}, {"atoms": "Si8–Si10", "group": "SiH₂(Si)", "length_ang": 2.353, "bond_order": 0.95, "charge": 0.19, "angle_from_the_leaving_atom": 121}, {"atoms": "Si8–Si11", "group": "SiH₂(Si)", "length_ang": 2.438, "bond_order": 0.81, "charge": 0.13, "angle_from_the_leaving_atom": 80}, {"atoms": "Si8–O12", "group": "O(Cl)", "length_ang": 1.797, "bond_order": 0.45, "charge": -0.66, "hydrogen_bonds_accepted": 2, "angle_from_the_leaving_atom": 64}], "other_changing_bonds": [{"atoms": "H9–O12", "length_ang": 1.793, "bond_order": 0.17}, {"atoms": "O12–Cl13", "length_ang": 1.977, "bond_order": 0.71}]}, "the products' complex"], "barrier_at_25_C_kJ_per_mol": {"ωB97M-V": 101.4, "PBE0-D3(BJ)": 81.3, "r²SCAN-D4": 49.4, "LC-ωPBE-D3(BJ)": 131.6, "ωB97M-V in C-PCM": 95.9}}, "net_reaction": {"about": "That bond's reaction with the neutral reagent, between separate molecules in the continuum with no explicit water, each at 1 mol/L but for water, which is pure. The path's own products may differ from these, as by taking up water. Against eight measured equilibria, ωB97M-V's net reactions are 28 kJ/mol (109%) too favourable for the four in which HF replaces a borate's OH, and 6 (47%) off on average for the rest.", "smiles": "OCl + [SiH2]1[SiH]2[SiH2][SiH]3[SiH2][SiH]1[SiH2][SiH]([SiH2]2)[SiH2]3 >> Cl + O[Si]12[SiH2][SiH]3[SiH2][SiH]([SiH2][SiH]([SiH2]3)[SiH2]1)[SiH2]2", "free_energy_at_25_C_kJ_per_mol": {"ωB97M-V": -310.1, "PBE0-D3(BJ)": -305.6, "r²SCAN-D4": -310.0, "CCSD(T)": -313.8, "ωB97M-V in C-PCM": -310.3}, "energy_without_thermal_terms_by_ωB97M-V_kJ_per_mol": -317.0}, "starts_in_the_search": 8299, "series": ["Si–H on cages cut from silicon, in which what changes is the site", "Si–H at a corner of a ten-atom cage cut from silicon and capped with H, as on a (111) face with each etchant"], "structures_ang": {"the separate cluster": ["Si 2.608 -0.470 -0.555", "Si 1.339 -1.629 1.045", "Si -0.480 -2.666 -0.016", "Si -1.821 -1.046 -1.058", "Si -0.543 0.114 -2.649", "Si 1.279 1.159 -1.601", "Si 0.479 2.664 0.014", "Si -0.793 1.516 1.619", "Si 0.545 -0.113 2.651", "Si -2.605 0.468 0.556", "H 3.126 -1.426 -1.574", "H 3.776 0.179 0.103", "H 2.189 -2.660 1.708", "H -1.287 -3.418 0.986", "H 0.016 -3.638 -1.030", "H -2.979 -1.706 -1.727", "H -0.052 -0.833 -3.688", "H -1.392 1.138 -3.322", "H 2.089 1.896 -2.615", "H -0.364 3.701 -0.643", "H 1.624 3.352 0.674", "H -1.299 2.478 2.642", "H -0.253 -0.840 3.678", "H 1.694 0.539 3.339", "H -3.433 -0.253 1.562", "H -3.466 1.494 -0.097"], "the reactants' complex": ["Si -2.076 1.258 -0.413", "Si 0.099 2.092 -0.660", "Si 1.743 0.831 0.433", "Si 1.614 -1.409 -0.241", "Si -0.504 -2.376 0.008", "Si -2.132 -1.013 -0.978", "Si -1.676 -1.083 -3.285", "Si 0.464 -0.210 -3.707", "H 0.751 -0.260 -5.172", "Si 0.574 2.014 -2.959", "Si 2.079 -1.458 -2.545", "O -0.893 -0.118 2.136", "Cl -2.368 -0.689 2.758", "O -0.684 2.214 3.328", "O 0.949 -1.350 3.547", "O 0.957 0.914 5.210", "H -2.883 1.950 -1.467", "H -2.711 1.602 0.880", "H 0.162 3.512 -0.201", "H 3.071 1.353 -0.008", "H 1.688 0.990 1.907", "H 2.645 -2.220 0.472", "H -0.810 -2.822 1.387", "H -0.467 -3.619 -0.827", "H -3.497 -1.578 -0.758", "H -2.683 -0.290 -4.046", "H -1.738 -2.484 -3.792", "H 1.934 2.560 -3.232", "H -0.404 2.849 -3.714", "H 2.076 -2.865 -3.038", "H 3.429 -0.890 -2.820", "H -0.150 2.802 2.775", "H -0.762 1.352 2.807", "H 0.231 -0.929 2.975", "H 0.554 -2.158 3.903", "H 1.015 0.062 4.722", "H 0.401 1.467 4.616"], "saddle 1": ["Si -2.497 -2.865 0.348", "Si -1.485 -2.245 2.369", "Si 0.831 -2.452 2.062", "Si 1.527 -0.884 0.461", "Si 0.473 -1.380 -1.575", "Si -1.857 -1.329 -1.305", "Si -2.539 0.829 -0.676", "Si -1.346 1.585 1.197", "H -1.838 2.823 1.857", "Si -2.050 -0.013 2.839", "Si 0.967 1.242 1.289", "O -0.797 3.359 -0.463", "Cl 0.000 4.703 0.215", "O 3.248 2.007 -1.951", "O 0.653 2.570 -2.472", "O 4.166 -0.503 -2.631", "H -2.094 -4.245 -0.044", "H -3.981 -2.853 0.484", "H -1.929 -3.169 3.456", "H 1.548 -2.196 3.344", "H 1.172 -3.838 1.630", "H 3.007 -0.980 0.287", "H 0.899 -2.734 -2.028", "H 0.870 -0.412 -2.633", "H -2.508 -1.688 -2.600", "H -3.984 0.763 -0.305", "H -2.438 1.712 -1.868", "H -3.535 0.019 3.025", "H -1.471 0.317 4.178", "H 1.783 2.277 0.607", "H 1.378 1.247 2.725", "H 3.367 2.149 -1.000", "H 2.284 2.193 -2.114", "H 0.091 2.866 -1.677", "H 0.194 1.798 -2.834", "H 4.086 -1.048 -1.834", "H 3.803 0.377 -2.365"], "intermediate 1": ["Si -2.058 -3.181 0.181", "Si -1.353 -2.418 2.280", "Si 0.990 -2.396 2.201", "Si 1.648 -0.722 0.694", "Si 0.845 -1.288 -1.434", "Si -1.485 -1.540 -1.391", "Si -2.534 0.493 -0.844", "Si -1.494 1.592 0.979", "H -2.246 2.543 1.857", "Si -2.159 -0.223 2.555", "Si 0.781 1.313 1.492", "O -1.211 2.988 -0.301", "Cl -0.651 4.524 0.288", "O 4.344 0.307 -2.498", "O 2.975 2.524 -1.595", "O 0.391 2.637 -2.471", "H -1.430 -4.485 -0.176", "H -3.536 -3.382 0.158", "H -1.803 -3.378 3.336", "H 1.559 -2.087 3.545", "H 1.528 -3.725 1.791", "H 3.139 -0.644 0.648", "H 1.476 -2.570 -1.865", "H 1.225 -0.258 -2.440", "H -1.946 -1.959 -2.750", "H -3.933 0.177 -0.429", "H -2.651 1.273 -2.111", "H -3.653 -0.376 2.618", "H -1.784 0.164 3.957", "H 1.664 2.410 0.998", "H 0.963 1.287 2.975", "H 3.701 -0.254 -2.956", "H 3.816 1.077 -2.175", "H 2.033 2.551 -1.904", "H 2.911 2.514 -0.628", "H 0.153 1.800 -2.896", "H -0.216 2.712 -1.690"], "saddle 2": ["Si 0.998 -1.284 -3.094", "Si 1.856 -1.555 -0.929", "Si 0.863 -3.425 0.076", "Si -1.438 -3.021 0.246", "Si -2.276 -2.916 -1.940", "Si -1.333 -1.053 -3.007", "Si -1.895 0.894 -1.820", "Si -0.818 1.078 0.263", "H -1.566 1.731 1.469", "Si 1.422 0.355 0.371", "Si -1.771 -0.930 1.278", "O -0.623 2.858 0.398", "Cl 0.466 3.825 -0.897", "O 0.651 3.502 2.792", "O 2.982 4.026 1.254", "O 0.401 1.247 4.356", "H 1.366 -2.456 -3.939", "H 1.599 -0.075 -3.728", "H 3.334 -1.760 -1.013", "H 1.457 -3.634 1.427", "H 1.129 -4.655 -0.723", "H -2.099 -4.139 0.987", "H -3.760 -2.771 -1.923", "H -1.960 -4.165 -2.691", "H -1.869 -0.952 -4.398", "H -3.369 0.862 -1.577", "H -1.648 2.063 -2.713", "H 2.417 1.395 -0.016", "H 1.728 -0.004 1.788", "H -3.249 -0.754 1.435", "H -1.244 -1.045 2.677", "H 0.134 3.309 1.975", "H 1.553 3.675 2.447", "H 2.377 4.003 0.488", "H 3.510 3.218 1.159", "H 0.163 0.523 3.757", "H 0.513 2.032 3.766"], "the products' complex": ["Si 0.768 -3.325 2.190", "Si 2.245 -2.903 0.417", "Si 1.249 -3.553 -1.605", "Si -0.737 -2.346 -1.928", "Si -2.203 -2.807 -0.156", "Si -1.222 -2.128 1.864", "Si -0.771 0.175 1.755", "Si 0.730 0.636 0.001", "H 0.876 2.784 -0.810", "Si 2.702 -0.602 0.329", "Si -0.290 -0.039 -2.009", "O 1.126 2.266 0.003", "Cl 0.168 3.811 -2.447", "O -2.316 3.362 -0.528", "O 0.323 6.044 -0.136", "O -0.544 3.937 1.578", "H 0.471 -4.783 2.265", "H 1.399 -2.921 3.478", "H 3.514 -3.659 0.625", "H 2.189 -3.297 -2.732", "H 0.953 -5.013 -1.579", "H -1.366 -2.765 -3.215", "H -3.489 -2.085 -0.361", "H -2.500 -4.267 -0.110", "H -2.158 -2.395 2.995", "H -2.049 0.908 1.538", "H -0.198 0.634 3.053", "H 3.353 -0.172 1.599", "H 3.654 -0.321 -0.783", "H 0.594 0.243 -3.173", "H -1.575 0.686 -2.207", "H -1.606 3.468 -1.202", "H -2.522 2.414 -0.538", "H 0.030 5.435 0.576", "H 0.317 5.466 -0.928", "H -1.285 3.744 0.960", "H 0.169 3.368 1.221"], "saddle 3": ["Si -1.335 -2.721 -2.215", "Si 0.831 -2.875 -1.330", "Si 2.355 -1.876 -2.805", "Si 1.791 0.388 -3.025", "Si -0.308 0.477 -4.062", "Si -1.887 -0.477 -2.615", "Si -1.906 0.722 -0.596", "Si 0.030 0.387 0.697", "H 0.616 1.537 1.588", "Si 0.935 -1.785 0.748", "Si 1.625 1.346 -0.878", "O -0.641 0.516 2.358", "Cl -2.032 -0.735 2.997", "O -0.449 2.570 5.606", "O 0.997 0.360 4.568", "O -1.816 2.885 3.141", "H -2.313 -3.318 -1.261", "H -1.421 -3.499 -3.485", "H 1.183 -4.315 -1.147", "H 2.326 -2.559 -4.130", "H 3.735 -2.018 -2.259", "H 2.806 1.082 -3.875", "H -0.690 1.890 -4.344", "H -0.285 -0.249 -5.364", "H -3.242 -0.410 -3.240", "H -1.989 2.175 -0.936", "H -3.163 0.391 0.133", "H 2.376 -1.674 1.127", "H 0.300 -2.665 1.768", "H 1.315 2.798 -1.067", "H 2.993 1.310 -0.273", "H 0.110 1.809 5.336", "H -0.979 2.756 4.801", "H 1.886 0.631 4.295", "H 0.464 0.380 3.736", "H -2.771 2.732 3.208", "H -1.444 2.035 2.803"]}, "run_times": ["search by a learned potential (OrbMol-v2) plus a model of solvation (37 atoms): 1,155 s on 32 vCPUs (AMD EPYC).", "convergence of saddles, with the descents to their ends, by B3LYP-D4 in C-PCM water, in PySCF, 3 runs (37 atoms): 1,761 to 2,550 s each on 32 vCPUs (AMD EPYC).", "relaxation of the lowest candidates by B3LYP-D4 in C-PCM water, in PySCF, 4 runs (37 atoms): 128 to 1,761 s each on 32 vCPUs (AMD EPYC).", "vibrations by B3LYP-D4 in C-PCM water, in PySCF, 14 runs (26 to 37 atoms): 543 to 2,482 s each on 32 vCPUs (AMD EPYC, Intel Xeon).", "search by a learned potential (OrbMol-v2) plus a model of solvation, 3 runs (11 to 27 atoms): 37 to 164 s each on 16 vCPUs (AMD EPYC).", "relaxation of the lowest candidates by B3LYP-D4 in C-PCM water, in PySCF, 2 runs (26 to 27 atoms): 52 to 78 s each on 16 vCPUs (AMD EPYC).", "relaxation of the lowest candidates by B3LYP-D4 in C-PCM water, in PySCF, 3 runs (2 to 11 atoms): 16 to 142 s each on 4 vCPUs (AMD EPYC, Intel Xeon).", "vibrations by B3LYP-D4 in C-PCM water, in PySCF, 3 runs (2 to 11 atoms): 7 to 135 s each on 4 vCPUs (AMD EPYC).", "search by a learned potential (OrbMol-v2) plus a model of solvation, 2 runs (2 to 3 atoms): 9 to 51 s each on 4 vCPUs (AMD EPYC).", "def2-TZVPD single points in PySCF, in four functionals in SMD water, and in ωB97M-V also in C-PCM and a vacuum, 6 runs (37 atoms): 774 to 1,489 s each on 16 vCPUs (AMD EPYC, Intel Xeon).", "def2-TZVPD single points in PySCF, in four functionals in SMD water, and in ωB97M-V also in C-PCM and a vacuum, 4 runs (2 to 26 atoms): 9 to 874 s each on 4 vCPUs (AMD EPYC).", "def2-TZVPD single points in PySCF, in four functionals in SMD water, and in ωB97M-V also in C-PCM and a vacuum (27 atoms): 598 s on 8 vCPUs (AMD EPYC)."]}